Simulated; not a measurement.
{"formula": "InBrCl4", "space_group": "C2/c", "property": "relaxed structure and formation energy", "method": {"name": "r²SCAN+rVV10", "program": "dft", "known_error": "On layered crystals in our tests, it missed measured formation enthalpies by 0.08 eV per atom and volumes by 1.9% on average. Its competing phases and elements may have used any of our builds. Put on one zero, their energies agreed within 0.13 meV per atom in nine of ten, but about one magnetic run in fifty ended in another state."}, "notes": ["A learned potential took the relaxation's first steps, and DFT finished it. No distortion of lower symmetry was looked for, except any that an order of spins or orbitals brings, so the crystal may be unstable against one.", "The hull is built from a list of measured and predicted phases of these elements, in the same method. Most of those were relaxed by a learned potential and then loosely by DFT, which in a few left the potential's cell as it was.", "A label such as Cl1 counts that element's sites, in the structure's order.", "The formation energy is relative to fcc In, solid Br₂ and Cl₂ molecules.", "Our list of phases has no other structure of this formula, so none was compared.", "The gap of a halide in r²SCAN+rVV10 is typically 25 to 35% too narrow, by our tests."], "structure": {"cell": {"a": 7.192, "b": 16.992, "c": 6.362, "beta": 97.05}, "sites": [["In", "4e", 0, 0.0538, 0.25], ["Br", "4e", 0, 0.6583, 0.25], ["Cl", "8f", 0.1798, 0.1629, 0.0935], ["Cl", "8f", 0.2072, 0.048, 0.5988]], "relaxed_in": "r²SCAN+rVV10", "before_relaxation": {"source": "a calculated one from the Alexandria database", "space_group": "C2/c", "cell": {"a": 7.441, "b": 18.06, "c": 6.563, "beta": 95.86}, "sites": [["In", "4e", 0, 0.0516, 0.25], ["Br", "4e", 0, 0.6518, 0.25], ["Cl", "8f", 0.1872, 0.1572, 0.1131], ["Cl", "8f", 0.1958, 0.0463, 0.5919]]}}, "values": {"formation_energy_eV_per_atom": -0.966, "energy_above_hull_meV_per_atom": 52, "cohesive_energy_eV_per_atom": 2.53, "band_gap_eV": 2.82, "gap_is_direct": false, "least_direct_gap_eV": 2.96, "density_g_per_cm3": 2.9, "volume_Å3_per_atom": 32.15, "magnetic_order": "none", "dimensions_of_bonding": 2, "is_polar": false, "nearest_neighbours_Å": {"Br–Cl": 2.4, "In–Cl": 2.52}, "neighbours": {"In": "6 Cl (2 at 2.52, 2 at 2.53 and 2 at 2.55 Å) [InCl₆ octahedron, angles 86 to 96°]", "Br": "2 Cl at 2.40 Å (176° apart)", "Cl1": "1 Br at 2.40 Å and 1 In at 2.53 Å (Br–Cl–In 109°)", "Cl2": "2 In at 2.52 and 2.55 Å (93° apart)"}, "shortest_distances_of_other_pairs_Å": {"In–In": 3.67}, "lowest_mixture_of_other_formulas": [{"formula": "InCl3", "space_group": "C2/m", "share_of_atoms": 0.667, "formation_energy_eV_per_atom": -1.461, "structure_is_by_analogy": true}, {"formula": "BrCl", "space_group": "Cmcm", "share_of_atoms": 0.333, "formation_energy_eV_per_atom": -0.132, "structure_is_from": "the Materials Project"}], "energy_above_that_mixture_meV_per_atom": 52}, "notes_on_the_results": {"notes": ["Through its 6 Cl, In shares edges with 2 In. That count leaves out Br.", "The strongest bonds, judged by their lengths, form layers, and the shortest contact between those is Cl–Cl at 3.39 Å.", "No moments survive from a start with parallel spins.", "The band gap is indirect, from a point near k = (0.02, 0.88, 0.18) to a point near k = (0.42, 0, 0.08). The least direct gap lies at a point near k = (0.06, 0.99, 0.17). Here k is in the reciprocal axes of the conventional cell."]}, "run_times": {"relaxation_and_ground_state": ["The learned potential PET-MAD, first guess at the structure, which DFT may not use (12 atoms): 16 s on 4 vCPUs (AMD EPYC).", "r²SCAN+rVV10 single point (12 atoms, 24 k-points, spin-polarised): 19 s on 4 vCPUs (Intel Xeon).", "r²SCAN+rVV10 relaxation, 2 runs (12 atoms): 9 s (120 k-points, 2 steps) and 12 s (24 k-points, 9 steps) on 16 vCPUs (Intel Xeon).", "r²SCAN+rVV10 single point with band energies, 3 runs (12 atoms, 24 k-points): from 7 s (bands at 81 k-points) to 13 s (bands at 35 k-points) on 16 vCPUs, summing to 31 s.", "Together these used 16 vCPU-minutes."]}}